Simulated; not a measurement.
{"formula": "Ru2HfSn", "space_group": "Fm-3m", "property": "relaxed structure and ground state", "method": {"name": "r²SCAN+D3", "program": "dft", "in_general": "The crystal is relaxed with density functional theory in a plane-wave PAW code, using r²SCAN+D3, with spin. That is r²SCAN, a meta-GGA functional, with the D3(BJ) correction for dispersion forces. DFT starts from a learned potential's guess (PET-MAD or PET-OMat) where that lies near the starting structure, and from the starting structure too where the guess goes far. A few collinear magnetic orders are tried wherever a moment survives, and the relaxation keeps the starting symmetry unless such an order lowers it. All this is at 0 K, for perfectly ordered crystals, without zero-point energy, spin–orbit coupling or a Hubbard U. D3 adds an attraction between pairs of atoms, whose strength goes by their elements and their numbers of neighbours. It is used with Becke–Johnson damping and without its three-body term. D4 has one, but its pair terms differ too, since they depend on charges and have other fitted numbers. In the binding between layers, chains or molecules, that difference outweighed the triples in about half of 38 crystals that we compared. For some elements the pairs' strength can change abruptly with the number of neighbours, which put steps of up to 75 meV per atom in the energies of their measured crystals as we scaled the cells. Such steps turned up with Cr, Mn, Fe, Co, Ni, Ge, Mo, Tc, Ru, Pd, In, Sn, W, Re, Tl and Pb, though seldom with some of them.", "caveats": ["Grey tin, the reference for Sn, really lies about 0.02 eV per atom below white tin, the metal (Mehl et al., arXiv:2010.07168), and r²SCAN makes that 0.13. So a metal's formation energy can be about 0.1 eV too high for each Sn atom, as our fit to measured intermetallics also finds, with a wide scatter. That changes its energy above competing phases only as far as elemental Sn is one of those competing phases."]}, "notes": ["Grey tin, the reference for Sn, really lies about 0.02 eV per atom below white tin, the metal (Mehl et al., arXiv:2010.07168), and r²SCAN makes that 0.13. So a metal's formation energy can be about 0.1 eV too high for each Sn atom, as our fit to measured intermetallics also finds, with a wide scatter. That changes its energy above competing phases only as far as elemental Sn is one of those competing phases.", "The dispersion term of r²SCAN+D3 can change abruptly with an atom's number of neighbours. As we scaled measured crystals' cells, this put steps of up to 7 meV per atom in the energies of some with Ru, and of up to 6 meV per atom in the energies of some with Sn. We didn't check this crystal or its elements' references for such a step. One could make its cell and energy wrong."], "values": {"volume_Å3_per_atom": 16.21, "density_g_per_cm3": 12.79, "formation_energy_eV_per_atom": -0.717, "band_gap_eV": 0.0, "magnetic_order": "none"}, "structure": {"cell": {"a": 6.377}, "sites": [["Ru", "8c", 0.25, 0.25, 0.25], ["Hf", "4a", 0, 0, 0], ["Sn", "4b", 0.5, 0.5, 0.5]], "relaxed_in": "r²SCAN+D3", "starting_structure": "a calculated one from the Materials Project", "before_relaxation": {"space_group": "Fm-3m", "cell": {"a": 6.402}, "sites": [["Ru", "8c", 0.25, 0.25, 0.25], ["Hf", "4a", 0, 0, 0], ["Sn", "4b", 0.5, 0.5, 0.5]]}}, "notes_on_the_results": {"notes": ["Relaxed Ru₂HfSn: space group Fm-3m, 4 atoms in the primitive cell, 16.21 Å³ per atom, 12.79 g/cm³", "Neighbours: Ru has 4 Sn at 2.76 Å, 4 Hf at 2.76 Å and 6 Ru at 3.19 Å. Hf has 8 Ru at 2.76 Å and 6 Sn at 3.19 Å. Sn has 8 Ru at 2.76 Å and 6 Hf at 3.19 Å.", "Formation energy: −0.717 eV per atom, from hcp Ru (space group P6_3/mmc), hcp Hf (space group P6_3/mmc) and grey Sn (space group Fd-3m).", "Magnetism: no moments. No lower state came from starting with parallel spins.", "Band gap (r²SCAN+D3): none, as the valence and conduction bands overlap, by at least 0.10 eV. The density of states at the Fermi level, averaged over about 0.1 eV, is 0.03 per eV per atom."]}, "run_times": {"this_calculation": ["The learned potential PET-MAD, first guess at the structure, which DFT may not use (4 atoms): 13 s on 4 vCPUs (AMD EPYC).", "r²SCAN+D3 single point, 4 runs (4 atoms): from 3 s (8×8×8 k-mesh, light settings) to 9 s (8×8×8 k-mesh, spin-polarised, light settings) on 4 vCPUs, summing to 21 s.", "r²SCAN+D3 relaxation, 2 runs (4 atoms, 4 steps): 5 s (8×8×8 k-mesh) and 9 s (15×15×15 k-mesh) on 4 vCPUs (AMD EPYC).", "r²SCAN+D3 single point with band energies, 3 runs (4 atoms, 9×9×9 k-mesh): from 6 s (bands at 11 k-points) to 9 s (bands at 132 k-points) on 4 vCPUs, summing to 22 s.", "s-dftd3, D3 dispersion energies at several volumes (4 atoms): 1 s on 4 vCPUs (AMD EPYC).", "Together these used 4.7 vCPU-minutes."]}}